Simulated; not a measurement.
{"formula": "C14H14N4O4Zn", "space_group": "Cc", "property": "orbital make-up of the electronic states", "method": {"name": "r²SCAN+rVV10, with Löwdin's projections of the states", "program": "our DFT code", "known_error": "In our tests on 61 crystals, our DFT code and VASP agreed within 0.05 eV on a centre and 1 point on a share nine times in ten, but another choice of orbitals often changes a share by 10 to 60% of itself, and typically moves a centre by 0.1 eV, or by 0.3 for an early metal's d and 0.7 for a metal's p."}, "notes": ["Our DFT code projects the states on free atoms' orbitals, made orthogonal by Löwdin's method, and our own script averages over energy, so counts and shares are approximate.", "A shell's centre is the mean energy of the middle 80% of its filled states, over all its element's atoms, and its marks are the means around their 10% and 90% points. Its count includes its share of the bonds, so a formally empty shell has one too.", "In our tests against measurement (in arXiv:1505.05245 and arXiv:2007.11150), r²SCAN put the d states of Zn and Cd 1.6 to 3.2 eV too high.", "Energies are from the valence-band top, and states are counted down to −12 eV, or −17 for Zn 3d. A shell may have gaps between its marks, so its centre is a mean and needn't be a level. Weight in a distant band can pull a mark far out, and the centre too.", "The shares of the highest filled and the lowest empty state are means over any states that are degenerate with them. Those within 0.3 eV can differ, since a flatter band nearby can outweigh that state.", "The rest of the states lies in shells that aren't named, such as most elements' outer s, or in no orbital, as between the atoms. Most metals' empty p shells aren't projected on, so their neighbours' counts and shares take in part of that weight.", "The remaining notes are on the crystal's structure and ground state.", "The gap in r²SCAN+rVV10 is typically 20 to 30% too narrow, by our tests."], "caution": "Some of these results are doubtful; see the notes after them.", "structure": {"cell": {"a": 15.269, "b": 11.624, "c": 9.585, "beta": 118.58}, "sites": [["Zn", "4a", -0.0021, 0.1787, -0.0049], ["C", "4a", 0.0284, 0.289, 0.6031], ["C", "4a", 0.0409, 0.262, 0.7507], ["C", "4a", 0.1014, 0.0205, 0.4644], ["C", "4a", 0.1007, 0.3568, 0.1876], ["C", "4a", 0.1338, 0.4391, 0.3262], ["C", "4a", 0.1696, 0.1078, 0.5066], ["C", "4a", 0.2039, 0.0843, 0.1877], ["C", "4a", 0.2332, 0.4958, 0.3729], ["C", "4a", 0.2596, 0.0994, 0.6499], ["C", "4a", 0.2767, 0.0007, 0.2408], ["C", "4a", 0.3179, 0.4105, 0.424], ["C", "4a", 0.3521, 0.2323, 0.0033], ["C", "4a", 0.372, 0.2607, 0.155], ["C", "4a", 0.4316, 0.2089, 0.9729], ["O", "4a", 0.0332, 0.2825, 0.1749], ["O", "4a", 0.1345, 0.3613, 0.0941], ["O", "4a", 0.3032, 0.3054, 0.4345], ["O", "4a", 0.403, 0.4503, 0.4547], ["N", "4a", 0.1168, 0.0749, 0.0533], ["N", "4a", 0.3231, 0.191, 0.6966], ["N", "4a", 0.4174, 0.1803, 0.8262], ["N", "4a", 0.4647, 0.2636, 0.2788], ["H", "4a", 0.0305, 0.0255, 0.3561], ["H", "4a", 0.0928, 0.3084, 0.5882], ["H", "4a", 0.0755, 0.5042, 0.2947], ["H", "4a", 0.1141, 0.2616, 0.8543], ["H", "4a", 0.1369, 0.3926, 0.4275], ["H", "4a", 0.1537, 0.1827, 0.4312], ["H", "4a", 0.2155, 0.163, 0.255], ["H", "4a", 0.2314, 0.4534, 0.7756], ["H", "4a", 0.2517, 0.4448, 0.9716], ["H", "4a", 0.2761, 0.2306, 0.908], ["H", "4a", 0.3189, 0.2446, 0.6083], ["H", "4a", 0.3118, 0.2827, 0.1799], ["H", "4a", 0.3454, 0.0131, 0.3505], ["H", "4a", 0.4736, 0.1882, 0.7969]], "relaxed_in": "r²SCAN+rVV10", "starting_structure": "a measured one from the Crystallography Open Database"}, "values": {"filled_shells": {"Zn 3d": {"electrons_per_atom": 9.9, "centre_eV": -4.69, "lower_mark_eV": -6.1, "upper_mark_eV": -2.8}, "C 2p": {"electrons_per_atom": 2.7, "centre_eV": -5.27, "lower_mark_eV": -9.9, "upper_mark_eV": -1.4}, "O 2p": {"electrons_per_atom": 4.8, "centre_eV": -3.28, "lower_mark_eV": -7.3, "upper_mark_eV": -0.8}, "N 2p": {"electrons_per_atom": 3.7, "centre_eV": -5.23, "lower_mark_eV": -10.5, "upper_mark_eV": -0.5}, "H 1s": {"electrons_per_atom": 0.7, "centre_eV": -6.12, "lower_mark_eV": -10.5, "upper_mark_eV": -3.2}}, "shares_within_0.3_eV_of_the_valence_band_top_percent": {"N 2p": 62, "C 2p": 31, "O 2p": 2, "H 1s": 1, "the rest": 3}, "shares_within_0.3_eV_of_the_conduction_band_bottom_percent": {"C 2p": 76, "N 2p": 16, "H 1s": 1, "the rest": 7}, "shares_of_the_highest_filled_state_percent": {"N 2p": 63, "C 2p": 32, "O 2p": 1, "H 1s": 1, "Zn 3d": 1, "the rest": 3}, "shares_of_the_lowest_empty_state_percent": {"C 2p": 81, "N 2p": 11, "the rest": 7}}, "ground_state": {"method": "r²SCAN+rVV10", "program": "our DFT code", "energy_above_hull_meV_per_atom": 191, "magnetic_order": "none"}, "notes_on_the_results": {"notes": ["What a shell has below the lowest energy that is counted, as in the 2s bands of N, O and F, is left out, so its count can be short. That limit may run through a band here, so the marks and centres of N 2p and H 1s may depend on it.", "The remaining notes are on the crystal's structure and ground state.", "Its volume ends 5% smaller than in the measured structure from which it began."]}, "run_times": {"this_property": ["Our DFT code, r²SCAN+rVV10 single point with density of states (74 atoms, 3×3×3 k-mesh, 7×7×7 k-mesh for the density of states): 5.2 min on 16 vCPUs (AMD EPYC)."]}}